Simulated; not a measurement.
{"formula": "Cu2ZnSnS4", "space_group": "Pmn2_1", "property": "phonon spectrum", "method": {"name": "harmonic phonons by finite displacements in r²SCAN", "program": "The DFT code for the forces and phonopy 4.13 for the interpolation, with our own scripts for the force constants and sums", "known_error": "In our tests of r²SCAN on insulators without moments, the highest optical frequency at Γ, without any longitudinal shift, was typically 1.3% from the measured one (91 crystals) and the entropy at 298 K 1.2% (62), with nine in ten within about 6 and 4%, but one soft polar mode was 30% too low."}, "notes": ["The force constants are from frozen waves at 8 distinct wavevectors, on a superlattice that is at least 12 Å across.", "The LO–TO splitting is from Born charges and ε∞ found by perturbation theory with r²SCAN.", "The optical frequencies at Γ are without the shift of the longitudinal modes.", "The sums over the modes are given whether or not the crystal survives to each temperature, and leave out anharmonicity and thermal expansion.", "An instability between the calculated wavevectors could be missed, as could a weak one to a uniform strain.", "The Debye temperature is that of a Debye spectrum with the same mean frequency, and can lie far from the usual one, which rests on the sound waves.", "The dispersion's lines are in the reciprocal axes of the conventional cell, and run from Γ up to the wave that doubles the primitive cell. A point with * is interpolated, which is least sure for the lowest branches, and can make a real mode imaginary. At ζ = 0 the longitudinal modes have their shift for that direction.", "Wavevectors q are in the reciprocal axes of the conventional cell.", "The values leave out spin–orbit coupling.", "The remaining notes are on the crystal's structure and ground state.", "A real form can lie above another if it is made at high pressure or temperature. DFT can also misrank two forms, as r²SCAN puts rutile above anatase, and hcp Co above bcc.", "r²SCAN puts Cu's and Ag's filled d levels too high, so such a compound's gap is typically 0.6 to 1.1 eV too narrow, and can close."], "caution": "The crystal's structure or ground state is in some doubt; see the notes after the results.", "values": {"has_imaginary_modes": false, "highest_frequency_cm-1": 362, "optical_frequencies_at_gamma_cm-1": [56, 58, 65, 73, 79, 81, 83, 85, 89, 94, 97, 100, 102, 105, 132, 140, 145, 150, 154, 156, 158, 231, 235, 244, 260, 262, 268, 272, 272, 276, 282, 291, 291, 298, 299, 300, 302, 314, 327, 329, 330, 340, 343, 348, 357], "highest_longitudinal_frequency_at_gamma_cm-1": 362, "frequencies_at_zone_boundary_cm-1": {"q = (0, 1/2, 0)": [47, 48, 53, 61, 61, 63, 68, 74, 78, 82, 88, 88, 97, 99, 100, 103, 105, 112, 140, 150, 154, 155, 155, 156, 236, 238, 254, 257, 258, 259, 274, 279, 282, 286, 288, 288, 291, 296, 296, 301, 320, 324, 328, 329, 341, 351, 351, 362], "q = (0, 0, 1/2)": [48, 48, 52, 52, 71, 71, 75, 75, 77, 77, 80, 80, 93, 93, 95, 95, 124, 124, 151, 151, 154, 154, 158, 158, 233, 233, 260, 260, 261, 261, 280, 280, 284, 284, 290, 290, 292, 292, 299, 299, 323, 323, 328, 328, 344, 344, 351, 351], "q = (1/2, 0, 0)": [48, 48, 52, 52, 78, 78, 84, 84, 89, 89, 94, 94, 97, 97, 98, 98, 106, 106, 141, 141, 149, 149, 154, 154, 251, 251, 261, 261, 263, 263, 267, 267, 276, 276, 288, 288, 301, 301, 301, 301, 313, 313, 339, 339, 342, 342, 357, 357], "q = (0, 1/2, 1/2)": [63, 63, 67, 67, 73, 73, 76, 76, 79, 79, 81, 81, 84, 84, 85, 85, 133, 133, 144, 144, 155, 155, 160, 160, 237, 237, 259, 259, 265, 265, 273, 273, 280, 280, 291, 291, 296, 296, 296, 296, 327, 327, 328, 328, 342, 342, 353, 353], "q = (1/2, 1/2, 0)": [65, 65, 65, 65, 70, 70, 73, 73, 87, 87, 90, 90, 100, 100, 103, 103, 119, 119, 131, 131, 150, 150, 155, 155, 251, 251, 255, 255, 265, 265, 270, 270, 283, 283, 286, 286, 294, 294, 295, 295, 312, 312, 340, 340, 346, 346, 355, 355], "q = (1/2, 0, 1/2)": [68, 68, 71, 71, 73, 73, 76, 76, 81, 81, 83, 83, 96, 96, 98, 98, 128, 128, 139, 139, 152, 152, 155, 155, 254, 254, 258, 258, 267, 267, 270, 270, 281, 281, 288, 288, 291, 291, 302, 302, 315, 315, 334, 334, 345, 345, 353, 353], "q = (1/2, 1/2, 1/2)": [73, 73, 75, 75, 77, 77, 78, 78, 81, 81, 82, 82, 90, 90, 93, 93, 139, 139, 146, 146, 148, 148, 150, 150, 255, 255, 260, 260, 267, 267, 269, 269, 283, 283, 284, 284, 288, 288, 298, 298, 315, 315, 337, 337, 347, 347, 350, 350]}, "dispersion_cm-1": {"(ζ, 0, 0)": {"ζ = 0": [0, 0, 0, 56, 58, 65, 74, 79, 81, 83, 85, 89, 94, 97, 100, 102, 105, 132, 141, 145, 150, 154, 156, 158, 235, 242, 244, 260, 262, 268, 272, 273, 276, 283, 291, 299, 299, 300, 300, 302, 314, 327, 329, 340, 343, 345, 348, 357], "ζ = 1/4*": [25, 27, 54, 67, 68, 71, 72, 74, 84, 86, 89, 91, 94, 97, 100, 100, 105, 126, 138, 148, 148, 152, 155, 156, 244, 246, 249, 259, 262, 266, 270, 276, 278, 278, 287, 294, 299, 300, 301, 302, 313, 319, 335, 340, 340, 344, 353, 357], "ζ = 1/2": [48, 48, 52, 52, 78, 78, 84, 84, 89, 89, 94, 94, 97, 97, 98, 98, 106, 106, 141, 141, 149, 149, 154, 154, 251, 251, 261, 261, 263, 263, 267, 267, 276, 276, 288, 288, 301, 301, 301, 301, 313, 313, 339, 339, 342, 342, 357, 357]}, "(0, ζ, 0)": {"ζ = 0": [0, 0, 0, 56, 58, 65, 73, 79, 81, 83, 85, 89, 94, 97, 100, 102, 105, 132, 141, 145, 150, 154, 156, 158, 231, 235, 244, 262, 264, 267, 273, 275, 276, 282, 291, 291, 299, 299, 302, 311, 314, 329, 329, 330, 342, 343, 348, 362], "ζ = 1/4*": [28, 29, 56, 62, 62, 70, 73, 76, 77, 79, 84, 85, 91, 93, 100, 101, 105, 128, 140, 149, 150, 154, 156, 157, 233, 237, 248, 260, 261, 261, 272, 274, 283, 285, 288, 294, 294, 298, 299, 303, 317, 328, 328, 329, 342, 347, 350, 362], "ζ = 1/2": [47, 48, 53, 61, 61, 63, 68, 74, 78, 82, 88, 88, 97, 99, 100, 103, 105, 112, 140, 150, 154, 155, 155, 156, 236, 238, 254, 257, 258, 259, 274, 279, 282, 286, 288, 288, 291, 296, 296, 301, 320, 324, 328, 329, 341, 351, 351, 362]}, "(0, 0, ζ)": {"ζ = 0": [0, 0, 0, 56, 58, 65, 73, 79, 81, 83, 85, 89, 94, 97, 100, 102, 105, 132, 141, 145, 150, 154, 156, 158, 231, 235, 258, 260, 262, 267, 272, 273, 282, 282, 291, 291, 299, 299, 300, 305, 314, 327, 329, 330, 340, 343, 357, 359], "ζ = 1/4*": [29, 30, 55, 62, 63, 72, 73, 74, 77, 81, 82, 87, 90, 94, 96, 96, 98, 138, 146, 151, 152, 153, 155, 158, 232, 235, 256, 261, 262, 265, 276, 278, 281, 282, 290, 291, 296, 298, 300, 303, 320, 321, 328, 329, 343, 344, 354, 355], "ζ = 1/2": [48, 48, 52, 52, 71, 71, 75, 75, 77, 77, 80, 80, 93, 93, 95, 95, 124, 124, 151, 151, 154, 154, 158, 158, 233, 233, 260, 260, 261, 261, 280, 280, 284, 284, 290, 290, 292, 292, 299, 299, 323, 323, 328, 328, 344, 344, 351, 351]}}, "density_of_states": {"bin_width_cm-1": 20, "percent_of_modes": [0, 1, 3, 14, 15, 2, 3, 12, 0, 0, 0, 1, 7, 9, 14, 5, 5, 8, 0]}, "mean_frequency_cm-1": 198, "mean_frequency_by_element_cm-1": {"Cu": 115, "Zn": 144, "Sn": 141, "S": 266}, "debye_temperature_of_the_mean_frequency_K": 379, "widest_gap_cm-1": 71, "branch_groups": [{"branches": 24, "range_cm-1": [0, 160], "kinetic_energy_percent": {"Cu": 45, "Sn": 20, "Zn": 20, "S": 14}}, {"branches": 24, "range_cm-1": [231, 362], "kinetic_energy_percent": {"S": 86}}], "zero_point_energy_meV_per_atom": 36.8, "vibrational_free_energy_meV_per_atom": {"50 K": 36, "100 K": 32, "200 K": 14, "298 K": -14, "600 K": -141, "1000 K": -369}, "vibrational_entropy_J_per_K_mol_atoms": {"50 K": 3.8, "100 K": 10.9, "200 K": 23.0, "298 K": 31.7, "600 K": 48.2, "1000 K": 60.8}, "isochoric_heat_capacity_J_per_K_mol_atoms": {"50 K": 7.0, "100 K": 13.8, "200 K": 20.6, "298 K": 22.7, "600 K": 24.4, "1000 K": 24.7}, "isochoric_specific_heat_at_298_K_J_per_g_K": 0.414, "mean_on_site_force_constant_N_per_m": {"Cu": 62, "Zn": 103, "Sn": 208, "S": 146}, "rms_displacement_along_one_axis_at_298_K_Å": {"Cu": 0.123, "Zn": 0.107, "Sn": 0.091, "S": 0.095}, "rms_displacement_along_one_axis_at_0_K_Å": {"Cu": 0.053, "Zn": 0.048, "Sn": 0.038, "S": 0.05}, "rms_displacement_by_axis_at_298_K_Å": {"Cu": {"a": 0.125, "b": 0.125, "c": 0.119}, "Zn": {"a": 0.107, "b": 0.108, "c": 0.106}, "Sn": {"a": 0.092, "b": 0.093, "c": 0.089}, "S": {"a": 0.097, "b": 0.095, "c": 0.093}}}, "measured": ["Measured on Cu2ZnSnS4 (I-4): Debye temperature 294 K (polycrystal, calorimetric, relaxation calorimetry).", "Measured on Cu2ZnSnS4 (I-4): Debye temperature 302 K (single crystal, calorimetric, heat capacity below 7 K).", "Measured on Cu2ZnSnS4 (I-4): heat capacity 190 J/(mol K) (polycrystal, 295 K, relaxation calorimetry).", "Measured on Cu2ZnSnS4 (I-4): heat capacity 190 J/(mol K), or 23.75 J/(K·mol of atoms) (polycrystal, 295 K, relaxation calorimetry).", "Measured on ZnCu2SnS4 (I-4): highest zone-centre phonon 352 cm⁻¹ (single crystal, polarised Raman scattering)."], "structure": {"cell": {"a": 7.607, "b": 6.615, "c": 6.304}, "sites": [["Cu", "4b", 0.2508, 0.1683, 0], ["Zn", "2a", 0, 0.3341, 0.4953], ["Sn", "2a", 0, 0.664, 0.9957], ["S", "2a", 0, 0.3177, 0.867], ["S", "2a", 0, 0.671, 0.383], ["S", "4b", 0.2432, 0.1554, 0.3628]], "relaxed_in": "r²SCAN", "starting_structure": "a calculated one from the Materials Project"}, "ground_state": {"method": "r²SCAN", "program": "dft", "energy_above_hull_meV_per_atom": 10, "magnetic_order": "none"}, "notes_on_the_results": {"notes": ["The zone's boundary is listed only where a wave doubles the cell. The softest mode there has 42% of its kinetic energy on Cu, 25% on S, 21% on Sn and 11% on Zn, and moves the atoms mostly along a. Cu moves furthest.", "The remaining notes are on the crystal's structure and ground state.", "Another structure of this formula, a measured one (COD 4328658) in space group I-4, lies 8 meV per atom below the crystal."]}, "run_times": {"this_property": ["r²SCAN single point (16 atoms, 192 k-points): 55 s on 4 vCPUs (AMD EPYC).", "r²SCAN single point, 118 runs: from 22 s (16 atoms, 192 k-points) to 2.8 min (32 atoms, 96 k-points) on 16 vCPUs, summing to 2.2 h.", "r²SCAN DFPT permittivity and Born charges with their ground state (16 atoms, 120 k-points, further k-points of its own for the field's response): 2.2 min on 16 vCPUs (AMD EPYC).", "phonopy, phonon spectrum and thermal properties from given force constants (16 atoms): 4 s on 4 vCPUs (AMD EPYC).", "phonopy, phonon density of states from given force constants (16 atoms): 2 s on 4 vCPUs (AMD EPYC).", "phonopy, phonon dispersion from given force constants (16 atoms): 2 s on 4 vCPUs (AMD EPYC).", "Together these used 36 vCPU-hours."]}}